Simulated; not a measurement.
{"formula": "Lu6UO12", "space_group": "R-3", "property": "relaxed structure and formation energy", "method": {"name": "r²SCAN", "program": "dft", "known_error": "On compounds of Pa to Cm in our tests, with or without rVV10, it missed over 50 measured formation enthalpies by 0.07 to 0.08 eV per atom and 147 volumes by 2.2% on average."}, "notes": ["A learned potential took the relaxation's first steps, and DFT finished it. No distortion of lower symmetry was looked for, except any that an order of spins or orbitals brings, so the crystal may be unstable against one.", "The values with spin–orbit coupling rest on a further run, with no atom moved. All the others leave it out. With Pa to Cm we haven't tested the coupling's effect on the formation energy against measurement, and it can differ much between functionals and between programs.", "The hull is built from a list of measured and predicted phases of these elements, in the same method. Most of those were relaxed by a learned potential and then loosely by DFT, which in a few left the potential's cell as it was.", "In our tests the cohesive energies of Th to Cm missed by up to 1 eV per atom.", "A label such as O1 counts that element's sites, in the structure's order.", "The formation energy is relative to hcp Lu (ferromagnetic in r²SCAN, unlike the real metal; the moments lower that metal by about 25 meV per Lu atom), α-U and O₂ molecules.", "Our list of phases has no other structure of this formula, so none was compared.", "Uranium has no stable isotope, so this crystal is radioactive.", "Where empty 5f levels set the gap, that in r²SCAN can be far narrower than a hybrid functional's, and we haven't tested it against measurement.", "With spin–orbit coupling a gap in r²SCAN is usually too narrow, so it needn't be nearer the real one than the gap without."], "values": {"formation_energy_eV_per_atom": -3.796, "energy_above_hull_meV_per_atom": 0, "cohesive_energy_eV_per_atom": 7.25, "band_gap_eV": 1.85, "gap_is_direct": false, "least_direct_gap_eV": 1.88, "density_g_per_cm3": 9.69, "volume_Å3_per_atom": 13.34, "magnetic_order": "none", "formation_energy_with_spin_orbit_eV_per_atom": -3.807, "band_gap_with_spin_orbit_eV": 1.66, "least_direct_gap_with_spin_orbit_eV": 1.69, "dimensions_of_bonding": 3, "is_polar": false, "nearest_neighbours_Å": {"U–O": 2.08, "Lu–O": 2.17}, "neighbours": {"Lu": "7 O (6 at 2.17 to 2.30 and 1 at 2.75 Å)", "U": "6 O at 2.08 Å [UO₆ octahedron, angles 84 to 96°]", "O1": "4 Lu at 2.17 to 2.26 Å", "O2": "1 U at 2.08 Å and 3 Lu (1 at 2.29, 1 at 2.30 and 1 at 2.75 Å)"}, "shortest_distances_of_other_pairs_Å": {"Lu–Lu": 3.44, "Lu–U": 3.65}, "lowest_mixture_of_other_formulas": [{"formula": "Lu2O3", "space_group": "Ia-3", "share_of_atoms": 0.526, "formation_energy_eV_per_atom": -3.86, "structure_is_from": "the Materials Project"}, {"formula": "Lu2UO6", "space_group": "Immm", "share_of_atoms": 0.474, "formation_energy_eV_per_atom": -3.694, "structure_is_by_analogy": true}], "energy_above_that_mixture_meV_per_atom": -15}, "structure": {"cell": {"a": 9.786, "c": 9.169}, "sites": [["Lu", "18f", 0.0348, 0.2495, 0.6399], ["U", "3a", 0, 0, 0], ["O", "18f", 0.0281, 0.2178, 0.3955], ["O", "18f", 0.0312, 0.1966, 0.884]], "relaxed_in": "r²SCAN", "before_relaxation": {"source": "a calculated one from the Materials Project", "space_group": "R-3", "cell": {"a": 9.709, "c": 9.094}, "sites": [["Lu", "18f", 0.0338, 0.2487, 0.6396], ["U", "3a", 0, 0, 0], ["O", "18f", 0.0275, 0.2174, 0.3953], ["O", "18f", 0.0303, 0.1972, 0.8835]]}}, "notes_on_the_results": {"notes": ["Through its 7 O, Lu shares edges with 8 Lu and 1 U, and corners with 2 Lu and 1 U. Through its 6 O, U shares edges with 6 Lu, and corners with 6 Lu.", "The relaxed crystal is itself among the listed phases, one from the Materials Project, and the Materials Project or the COD lists a sample in its space group.", "No moments survive from a start with parallel spins.", "The band gap is indirect, from a point near k = (0.53, 0.27, 0.17) to the zone-boundary point k = (0, 1, 0.5). The least direct gap lies at a point near k = (0.51, −0.38, 0.45). Here k is in the reciprocal axes of the conventional cell."]}, "run_times": {"relaxation_and_ground_state": ["r²SCAN single point, 3 runs (19 atoms): from 9 s (3×3×3 k-mesh) to 53 s (54 k-points, spin-polarised) on 4 vCPUs (AMD EPYC), summing to 98 s.", "r²SCAN relaxation (19 atoms, 54 k-points, 8 steps): 70 s on 16 vCPUs (AMD EPYC).", "r²SCAN single point with band energies, 2 runs (19 atoms, 54 k-points): 12 s (bands at 63 k-points) and 12 s (bands at 49 k-points) on 16 vCPUs (AMD EPYC).", "r²SCAN single point with band energies (19 atoms, 54 k-points, bands at 30 k-points): 31 s on 4 vCPUs (AMD EPYC).", "r²SCAN+SOC single point with band energies, 2 runs (19 atoms, 3×3×3 k-mesh): 78 s (bands at 12 k-points) and 15 min (with a search for the band edges over many further k-points) on 16 vCPUs (AMD EPYC).", "Together these used 5.0 vCPU-hours."]}}